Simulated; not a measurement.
{"formula": "C4H4N2O10V4Zn", "space_group": "Cmcm", "property": "relaxed structure and formation energy", "method": {"name": "r²SCAN+rVV10", "program": "dft", "known_error": "On molecular and organic crystals with hydrogen in our tests, none with a Hubbard U, it put 14 formation energies 0.1 eV per atom below their measured enthalpies, and made volumes 5% too small, on average. Its competing phases and elements may have used any of our builds. Put on one zero, their energies agreed within 0.13 meV per atom in nine of ten, but about one magnetic run in fifty ended in another state."}, "notes": ["A learned potential took the relaxation's first steps, and DFT finished it. No distortion of lower symmetry was looked for, except any that an order of spins or orbitals brings, so the crystal may be unstable against one.", "The hull is built from a list of measured and predicted phases of these elements, in the same method. Most of those were relaxed by a learned potential and then loosely by DFT, which in a few left the potential's cell as it was.", "In our tests the cohesive energies of 22 transition metals missed by 0.4 eV per atom on average, and a compound carries its elements' errors in proportion.", "An organic compound can lie far above the hull and still keep, since its bonds change only over high barriers.", "The groups are judged by their atoms' distances, and leave out bonds to metals.", "A label such as C1 counts that element's sites, in the structure's order.", "Our list of phases has no other structure of this formula, so none was compared.", "Without a U, the gap in r²SCAN+rVV10 of a compound with moments on an open d shell can be several times too narrow.", "r²SCAN+rVV10 can choose the wrong magnetic order, or give one to a crystal that really has none."], "caution": "Some of these results are doubtful; see the notes after them.", "structure": {"cell": {"a": 14.222, "b": 6.898, "c": 11.493}, "sites": [["Zn", "4c", 0, 0.1845, 0.25], ["V", "16h", 0.2111, 0.137, 0.1041], ["C", "8f", 0, 0.2152, 0.6501], ["C", "8f", 0, 0.4157, 0.6509], ["O", "8g", 0.2465, 0.6185, 0.25], ["O", "16h", 0.0996, 0.1847, 0.1192], ["O", "16h", 0.225, 0.1301, 0.5694], ["N", "4c", 0, 0.4859, 0.25], ["N", "4c", 0, 0.8829, 0.25], ["H", "8f", 0, 0.1337, 0.5696], ["H", "8f", 0, 0.5021, 0.5729]], "relaxed_in": "r²SCAN+rVV10", "before_relaxation": {"source": "a measured one from the Crystallography Open Database", "space_group": "Cmcm", "cell": {"a": 14.425, "b": 6.97, "c": 11.479}, "sites": [["Zn", "4c", 0, 0.1769, 0.25], ["V", "16h", 0.2121, 0.1358, 0.1028], ["C", "8f", 0, 0.2246, 0.6543], ["C", "8f", 0, 0.4214, 0.6559], ["O", "8g", 0.2431, 0.6184, 0.25], ["O", "16h", 0.1013, 0.1769, 0.1208], ["O", "16h", 0.2287, 0.1291, 0.5698], ["N", "4c", 0, 0.4807, 0.25], ["N", "4c", 0, 0.8744, 0.25], ["H", "8f", 0, 0.158, 0.581], ["H", "8f", 0, 0.489, 0.583]]}}, "values": {"formation_energy_eV_per_atom": -1.484, "energy_above_hull_meV_per_atom": 130, "cohesive_energy_eV_per_atom": 5.47, "band_gap_eV": 0.78, "gap_is_direct": false, "least_direct_gap_eV": 0.9, "density_g_per_cm3": 3.0, "volume_Å3_per_atom": 11.27, "magnetic_order": "ferromagnetic", "kind_of_order_is_decided_in_this_method": false, "net_moment_μB_per_formula_unit": 2.0, "covalent_groups_of_non_metals_per_formula_unit": {"C4H4N2": 1}, "dimensions_of_bonding": 3, "is_polar": false, "nearest_neighbours_Å": {"C–H": 1.08, "C–N": 1.33, "V–O": 1.63, "Zn–O": 2.06}, "neighbours": {"Zn": "4 O at 2.06 Å and 2 N at 2.08 Å [ZnO₄N₂ octahedron, angles 87 to 93°]", "V": "5 O at 1.63 to 2.01 Å [VO₅ square pyramid]", "C1 and C2": "1 H at 1.08 Å, 1 N at 1.33 Å and 1 C at 1.38 Å (N–C–C 120 to 121°)", "O1": "2 V at 1.79 Å (140° apart)", "O2": "1 V at 1.63 Å and 1 Zn at 2.06 Å (V–O–Zn 138°)", "O3": "3 V (1 at 1.89, 1 at 1.90 and 1 at 2.01 Å)", "N1 and N2": "2 C at 1.33 Å (118 to 119° apart) and 1 Zn at 2.08 Å", "H1 and H2": "1 C at 1.08 Å"}, "shortest_distances_of_other_pairs_Å": {"V–V": 3.05, "Zn–V": 3.45}, "lowest_mixture_of_other_formulas": [{"formula": "V3O5(OH)", "space_group": "P2_1/c", "share_of_atoms": 0.533, "formation_energy_eV_per_atom": -2.485, "structure_is_by_analogy": true}, {"formula": "C3H6N6", "space_group": "P2_1/c", "share_of_atoms": 0.167, "formation_energy_eV_per_atom": -0.23}, {"formula": "C", "share_of_atoms": 0.107}, {"formula": "NH4CH2O2N", "space_group": "Ibam", "share_of_atoms": 0.073, "formation_energy_eV_per_atom": -0.731, "structure_is_from": "the Materials Project"}, {"formula": "ZnCO3", "space_group": "R-3c", "share_of_atoms": 0.067, "formation_energy_eV_per_atom": -1.623, "structure_is_from": "the Materials Project"}, {"formula": "ZnO", "space_group": "P6_3mc", "share_of_atoms": 0.053, "formation_energy_eV_per_atom": -1.665, "structure_is_from": "the Materials Project"}], "energy_above_that_mixture_meV_per_atom": 130}, "measured": ["Measured at 223 K: a = 14.425 Å, b = 6.970 Å and c = 11.479 Å (Yan et al., Inorganic Chemistry, 2006; COD 4332499). The relaxed volume is 2.3% smaller. In the measured cell, the relaxed fractional coordinates put every atom but H within 0.09 Å of its measured place, and every H within 0.22 Å. A measured place of H is often rough, above all where it was found with X-rays, which hardly see H and put it too near the atom that it is bonded to.", "Measured: volume 11.54 Å³/atom (223 K, diffraction)."], "notes_on_the_results": {"notes": ["Through its 4 O and 2 N, Zn shares corners with 4 V. Through its 5 O, V shares edges with 2 V, and corners with 1 Zn and 3 V (V–O–V 140 to 146°). That count leaves out C.", "The formation energy is relative to hcp Zn, bcc V, graphite, O₂ molecules, N₂ molecules and H₂ molecules.", "The relaxed crystal is itself among the listed phases, and the Materials Project or the COD lists a sample in its space group.", "The magnetic order is undecided, since the lowest states are too close to rank with confidence.", "The band gap is indirect, from a point near k = (0, 0, 0.42) to the zone-boundary point k = (0.5, 0.5, 0). Both edges of the gap belong to the majority spin. The least direct gap within one spin lies at a point near k = (0.95, 0.02, 0.43). Here k is in the reciprocal axes of the conventional cell."]}, "run_times": {"relaxation_and_ground_state": ["The learned potential PET-OMat, first guess at the structure, which DFT may not use (50 atoms): 19 s on 4 vCPUs (AMD EPYC).", "r²SCAN+rVV10 single point, 17 runs: from 10 s (50 atoms, 24 k-points, light settings) to 53 s (100 atoms, 40 k-points, spin-polarised) on 16 vCPUs (AMD EPYC), summing to 6.4 min.", "r²SCAN+rVV10 relaxation (50 atoms, 48 k-points, spin-polarised, 8 steps): 61 s on 16 vCPUs (AMD EPYC).", "r²SCAN+rVV10 single point, 29 runs (spin-polarised, light settings): from 36 s to 6.5 min (both of those: 50 atoms, 24 k-points) on 16 vCPUs (AMD EPYC), summing to 36 min.", "r²SCAN+rVV10 single point with band energies, 3 runs (50 atoms, 80 k-points, spin-polarised): from 45 s (bands at 63 k-points) to 64 s (bands at 42 k-points) on 16 vCPUs (AMD EPYC), summing to 2.8 min.", "Together these used 12 vCPU-hours."]}}